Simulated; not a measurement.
{"property": "core-level binding energies and their shifts (XPS)", "surface": "bare Rh(111)", "species": "What this step leaves on the surface.", "step": "Dissociative adsorption, on bare Rh(111): Ru(dmbd)(CO)₃ dissociates at its bond to CO", "equation": "Ru(dmbd)(CO)₃ → Ru(dmbd)(CO)₂* + CO*", "notation": "A star marks what is bound to the surface. dmbd is 2,3-dimethylbutadiene and CO is carbonyl.", "molecules": ["Ru(dmbd)(CO)₃, tricarbonyl(2,3-dimethylbutadiene)ruthenium"], "structure_from": "r²SCAN+rVV10 in our DFT code relaxed it, after a search with a learned potential. In that functional the step's energy is -4.58 eV, where a negative one is downhill. That doesn't show that the step occurs, and the product may have lower forms.", "series": ["Core levels after a step on several surfaces: Ru(dmbd)(CO)₃ dissociates at its bond to CO, changing the surface"], "slab": "The slab was cut from the bulk crystal, with 4 atomic layers. The lowest 2 are held at the bulk's places. Here its cell has 64 Rh, Ru, 9 C, 10 H and 3 O in all, on 0.99 nm², which makes 1.01 of the added species per nm².", "definition": "A binding energy is the energy that takes one electron out of that atom's core shell, with the other electrons relaxed and the nuclei held, as in the main line of an X-ray photoelectron spectrum (XPS). It counts from the Fermi level. For a shift from a gas, the clean face's work function is added. A shift is this line less the other, so that a positive one is a higher binding energy. Its initial-state part is the change in the depth of the shell's Kohn–Sham level without a hole, and its final-state part is the rest, which is negative where the hole is better screened. Satellites, multiplets and vibrations are left out.", "method": "Plane-wave PAW DFT in VASP 6.6.1, in r²SCAN, RPBE and PBEsol, all on that one structure, with a cutoff of 450 eV, real-space projectors, Gaussian smearing of 0.15 eV, a Γ-centred 3×3 mesh, and the Coulomb kernel cut off across the vacuum. The PAW files are Rh, Ru, C, H and O. Each energy is the difference of two self-consistent total energies, with and without the hole (ΔSCF). The hole is spherical and has no spin, and the rest of the core is frozen. The runs have no spin. The electron goes to the Fermi level. Our own classical correction, for a charge and its mirror image with the calculated dipole, takes out the repulsion of the hole's periodic images. Charges are Bader's, from critic2, and count the hole's own. They're only a rough guide to a shift, since a hole makes its atom's basin swell, and the border between two atoms of one element moves easily. So a species' gain of Bader electrons overstates what the hole draws from the slab, most of all where its atom is bonded to the surface. A bond here is a distance within about 0.4 Å of the sum of two covalent radii.", "scale": "The calculation gives only differences, so each functional is made to match one measured line of each element, which no shift depends on: Ru 3d5/2 at 280 eV from the Fermi level in ruthenium (as given by the X-Ray Data Booklet); C 1s at 290.84 eV in CH4 gas (as given by Wang and Chong, 2025); O 1s at 539.9 eV in H2O gas (as given by Ozaki et al., 2016); Rh 3d5/2 at 307.2 eV from the Fermi level in rhodium (as given by the X-Ray Data Booklet).", "known_errors": "Our lab check was on faces of metals, clean and with atoms or small molecules. r²SCAN missed 19 measured shifts of the substrate's own top atoms by 0.07 eV on average, or 20% of their mean size (RPBE by 0.06 eV and PBEsol by 0.06 eV), and by 0.1 at most, and had the right sign in 15 of the 15 of 0.2 eV or more. It missed 34 binding energies by 0.20 eV on average, or 0.05% (RPBE by 0.26 eV and PBEsol by 0.27 eV), and by 0.7 at most. In a change of those from one species or surface to another it missed by 0.29 eV, or 23% of the changes' mean size. That met our own marks. It had no case like this one, with such a species on this sort of substrate, so these values' errors may be larger. A transition metal's own line in a compound is less sure: r²SCAN missed 6 measured shifts of Ti, Cr, Fe and Co between gases by 0.45 eV on average, or 18% (HSE06 by 0.30 eV). The scale of Ru is set in a metallic crystal, and carries over to other materials less well. On such scales r²SCAN's binding energies of gases were off from measurements by -0.1 to +0.1 eV for Sn, -1.2 to -0.3 eV for Ti, -1.1 to -0.3 eV for Cr, +0.3 to +0.4 eV for Fe and +0.2 to +0.9 eV for Co (at most 0.3%), and no other element was tested. A distance between such a line and another element's has that error too, and shifts between like compounds should be surer. On the molecules by which we chose the PAW files, r²SCAN's shifts differed on average from those of all-electron PySCF, whose whole core relaxes, by 0.34 eV for Ru (5%; 3 molecules; 0.07 eV in the final-state part alone), 0.05 eV for C (1%; 10 molecules; 0.03 eV in the final-state part alone) and 0.03 eV for O (2%; 8 molecules; 0.05 eV in the final-state part alone). No all-electron calculation has tested the frozen core of Rh. In tests on Al, Cu or Ru, a line moved by 0.02 eV on average and 0.07 at most with the holes twice as far apart, at the same coverage (6 holes, in PBEsol); by 0.01 eV on average and 0.02 at most with a finer k-mesh (6 holes, in PBEsol); by 0.04 eV on average and 0.14 at most with a cutoff of 600 eV and exact projectors (6 holes, in r²SCAN). At the top of a tall species the holes' distance moved one by 0.11 eV. No thicker slab of a metal was tested. No shift of a surface species from a free molecule was checked against measurements, and such a one also has the error of the face's vacuum level. The lines are for this coverage, and include the field of the species in the other cells. In three PBEsol tests outside metals, a quarter of the coverage moved a line by 0.14 to 0.37 eV, or 14 to 27% of the species' change to the vacuum level. A line also depends on its structure: bonds 0.02 Å shorter moved one molecule's Hf 4f by 0.22 eV.", "substrate": {"about": "Its own lines are of a hole in a supercell of 64 atoms of the bulk crystal, at the slab's calculated lattice. The scales' crystals have lattices of their own, so even a pure metal's line can differ a little from the one that sets its scale.", "binding_energy_eV": {"Rh 3d5/2": {"r²SCAN": 307.22, "RPBE": 307.22, "PBEsol": 307.22}}, "clean_face's_work_function_eV": {"r²SCAN": 5.14, "RPBE": 4.97, "PBEsol": 5.29}, "work_function_with_the_species_in_r²SCAN_eV": 4.68}, "lines": [{"line": "Ru 3d5/2", "atom": "Ru1", "which_is": "Ru in C8H10O2Ru, bonded to 6 C, and to Rh of the surface", "atoms_like_it_with_itself": 1, "bond_lengths_ang": {"C": [1.99, 2.03, 2.2, 2.21, 2.21, 2.22], "surface Rh": [2.61]}, "height_over_the_clean_face's_outermost_heavy_atom_ang": 2.2, "binding_energy_eV": {"r²SCAN": 280.12, "RPBE": 280.1, "PBEsol": 280.02}, "shifts": [{"from": "free Ru(dmbd)(CO)3's Ru bonded to 7 C", "eV": {"r²SCAN": -2.15, "RPBE": -2.14, "PBEsol": -1.91}, "initial-state_part_in_r²SCAN_eV": 0.32, "final-state_part_in_r²SCAN_eV": -2.47}], "in_r²SCAN": {"bader_charge_without_and_with_the_hole_e": [0.58, 0.21], "species'_gain_of_bader_electrons_with_the_hole": 1.0, "correction_for_the_hole's_images_already_included_eV": -0.01}}, {"line": "C 1s", "atom": "C2", "which_is": "C in CO, bonded to O, and to 3 Rh of the surface", "atoms_like_it_with_itself": 1, "bond_lengths_ang": {"O": [1.19], "surface Rh": [2.05, 2.05, 2.06]}, "height_over_the_clean_face's_outermost_heavy_atom_ang": 1.4, "binding_energy_eV": {"r²SCAN": 285.25, "RPBE": 285.22, "PBEsol": 285.41}, "shifts": [{"from": "free Ru(dmbd)(CO)3's C bonded to O and Ru", "eV": {"r²SCAN": -2.62, "RPBE": -2.51, "PBEsol": -2.3}, "initial-state_part_in_r²SCAN_eV": 0.27, "final-state_part_in_r²SCAN_eV": -2.89}], "in_r²SCAN": {"bader_charge_without_and_with_the_hole_e": [0.75, 0.04], "species'_gain_of_bader_electrons_with_the_hole": 1.17, "correction_for_the_hole's_images_already_included_eV": 0.0}}, {"line": "O 1s", "atom": "O3", "which_is": "O in CO, bonded to C", "atoms_like_it_with_itself": 1, "bond_lengths_ang": {"C": [1.19]}, "height_over_the_clean_face's_outermost_heavy_atom_ang": 2.6, "binding_energy_eV": {"r²SCAN": 530.4, "RPBE": 530.41, "PBEsol": 530.51}, "shifts": [{"from": "free Ru(dmbd)(CO)3's O bonded to C", "eV": {"r²SCAN": -3.63, "RPBE": -3.61, "PBEsol": -3.38}, "initial-state_part_in_r²SCAN_eV": -0.63, "final-state_part_in_r²SCAN_eV": -3.0}], "in_r²SCAN": {"bader_charge_without_and_with_the_hole_e": [-1.13, -0.74], "species'_gain_of_bader_electrons_with_the_hole": 0.9, "correction_for_the_hole's_images_already_included_eV": 0.0}}, {"line": "C 1s", "atom": "C4", "which_is": "C in C8H10O2Ru, bonded to O and Ru, and to Rh of the surface", "atoms_like_it_with_itself": 2, "bond_lengths_ang": {"O": [1.18], "Ru": [1.99], "surface Rh": [1.99]}, "height_over_the_clean_face's_outermost_heavy_atom_ang": 2.1, "binding_energy_eV": {"r²SCAN": 285.53, "RPBE": 285.44, "PBEsol": 285.62}, "shifts": [{"from": "free Ru(dmbd)(CO)3's C bonded to O and Ru", "eV": {"r²SCAN": -2.35, "RPBE": -2.28, "PBEsol": -2.09}, "initial-state_part_in_r²SCAN_eV": 0.3, "final-state_part_in_r²SCAN_eV": -2.65}], "in_r²SCAN": {"bader_charge_without_and_with_the_hole_e": [0.87, 0.2], "species'_gain_of_bader_electrons_with_the_hole": 1.0, "range_of_the_like_atoms'_initial-state_shifts_from_this_one_eV": [0.0, 0.08], "correction_for_the_hole's_images_already_included_eV": 0.0}}, {"line": "C 1s", "atom": "C5", "which_is": "C in C8H10O2Ru, bonded to 2 H, C and Ru", "atoms_like_it_with_itself": 2, "bond_lengths_ang": {"H": [1.08, 1.08], "C": [1.42], "Ru": [2.21]}, "height_over_the_clean_face's_outermost_heavy_atom_ang": 4.3, "doubt": "The hole draws much of an electron from the slab, although it lies over 4 Å above the surface. That state may be weak in a spectrum, whose main line would then lie higher.", "binding_energy_eV": {"r²SCAN": 283.3, "RPBE": 283.36, "PBEsol": 283.4}, "shifts": [{"from": "free Ru(dmbd)(CO)3's C bonded to 2 H, C and Ru", "eV": {"r²SCAN": -1.39, "RPBE": -1.43, "PBEsol": -1.27}, "initial-state_part_in_r²SCAN_eV": 0.69, "final-state_part_in_r²SCAN_eV": -2.08}], "in_r²SCAN": {"bader_charge_without_and_with_the_hole_e": [-0.11, -1.18], "species'_gain_of_bader_electrons_with_the_hole": 0.88, "range_of_the_like_atoms'_initial-state_shifts_from_this_one_eV": [0.0, 0.08], "correction_for_the_hole's_images_already_included_eV": -0.05}}, {"line": "C 1s", "atom": "C6", "which_is": "C in C8H10O2Ru, bonded to 3 C and Ru", "atoms_like_it_with_itself": 2, "bond_lengths_ang": {"C": [1.42, 1.44, 1.49], "Ru": [2.21]}, "height_over_the_clean_face's_outermost_heavy_atom_ang": 4.3, "doubt": "The hole draws much of an electron from the slab, although it lies over 4 Å above the surface. That state may be weak in a spectrum, whose main line would then lie higher.", "binding_energy_eV": {"r²SCAN": 284.44, "RPBE": 284.43, "PBEsol": 284.52}, "shifts": [{"from": "free Ru(dmbd)(CO)3's C bonded to 3 C and Ru", "eV": {"r²SCAN": -1.45, "RPBE": -1.49, "PBEsol": -1.33}, "initial-state_part_in_r²SCAN_eV": 0.49, "final-state_part_in_r²SCAN_eV": -1.94}], "in_r²SCAN": {"bader_charge_without_and_with_the_hole_e": [-0.1, -1.21], "species'_gain_of_bader_electrons_with_the_hole": 0.84, "range_of_the_like_atoms'_initial-state_shifts_from_this_one_eV": [0.0, 0.1], "correction_for_the_hole's_images_already_included_eV": -0.04}}, {"line": "C 1s", "atom": "C7", "which_is": "C in C8H10O2Ru, bonded to 3 H and C", "atoms_like_it_with_itself": 2, "bond_lengths_ang": {"H": [1.09, 1.09, 1.1], "C": [1.49]}, "height_over_the_clean_face's_outermost_heavy_atom_ang": 4.7, "doubt": "The hole draws much of an electron from the slab, although it lies over 4 Å above the surface. That state may be weak in a spectrum, whose main line would then lie higher.", "binding_energy_eV": {"r²SCAN": 284.31, "RPBE": 284.35, "PBEsol": 284.26}, "shifts": [{"from": "free Ru(dmbd)(CO)3's C bonded to 3 H and C", "eV": {"r²SCAN": -1.47, "RPBE": -1.5, "PBEsol": -1.37}, "initial-state_part_in_r²SCAN_eV": 0.07, "final-state_part_in_r²SCAN_eV": -1.54}], "in_r²SCAN": {"bader_charge_without_and_with_the_hole_e": [-0.04, -1.13], "species'_gain_of_bader_electrons_with_the_hole": 0.78, "range_of_the_like_atoms'_initial-state_shifts_from_this_one_eV": [0.0, 0.22], "correction_for_the_hole's_images_already_included_eV": -0.17}}, {"line": "O 1s", "atom": "O8", "which_is": "O in C8H10O2Ru, bonded to C", "atoms_like_it_with_itself": 2, "bond_lengths_ang": {"C": [1.18]}, "height_over_the_clean_face's_outermost_heavy_atom_ang": 2.8, "binding_energy_eV": {"r²SCAN": 530.94, "RPBE": 530.92, "PBEsol": 530.99}, "shifts": [{"from": "free Ru(dmbd)(CO)3's O bonded to C", "eV": {"r²SCAN": -3.09, "RPBE": -3.1, "PBEsol": -2.91}, "initial-state_part_in_r²SCAN_eV": -0.52, "final-state_part_in_r²SCAN_eV": -2.57}], "in_r²SCAN": {"bader_charge_without_and_with_the_hole_e": [-1.16, -0.75], "species'_gain_of_bader_electrons_with_the_hole": 0.83, "range_of_the_like_atoms'_initial-state_shifts_from_this_one_eV": [0.0, 0.2], "correction_for_the_hole's_images_already_included_eV": -0.01}}, {"line": "Rh 3d5/2", "atom": "Rh9", "which_is": "surface Rh bonded to 9 Rh, and to C of the species", "atoms_like_it_with_itself": 5, "bond_lengths_ang": {"Rh": "2.62 to 2.73", "species C": [2.05]}, "height_over_the_clean_face's_outermost_heavy_atom_ang": 0.1, "binding_energy_eV": {"r²SCAN": 306.92, "RPBE": 306.91, "PBEsol": 306.9}, "shifts": [{"from": "the substrate's own line", "eV": {"r²SCAN": -0.3, "RPBE": -0.31, "PBEsol": -0.32}, "initial-state_part_in_r²SCAN_eV": -0.44, "final-state_part_in_r²SCAN_eV": 0.14}], "in_r²SCAN": {"bader_charge_without_and_with_the_hole_e": [0.04, -0.08], "range_of_the_like_atoms'_initial-state_shifts_from_this_one_eV": [-0.07, 0.25], "correction_for_the_hole's_images_already_included_eV": 0.0}}, {"line": "Rh 3d5/2", "atom": "Rh10", "which_is": "surface Rh bonded to 9 Rh, and to Ru of the species", "atoms_like_it_with_itself": 1, "bond_lengths_ang": {"Rh": "2.64 to 2.75", "species Ru": [2.61]}, "height_over_the_clean_face's_outermost_heavy_atom_ang": 0.0, "binding_energy_eV": {"r²SCAN": 306.92, "RPBE": 306.92, "PBEsol": 306.91}, "shifts": [{"from": "the substrate's own line", "eV": {"r²SCAN": -0.3, "RPBE": -0.3, "PBEsol": -0.3}, "initial-state_part_in_r²SCAN_eV": -0.37, "final-state_part_in_r²SCAN_eV": 0.07}], "in_r²SCAN": {"bader_charge_without_and_with_the_hole_e": [-0.12, -0.22], "correction_for_the_hole's_images_already_included_eV": 0.0}}], "agreement_of_the_functionals": {"shifts_whose_sign_they_agree_on": 10, "shifts_whose_sign_they_disagree_on": 0, "their_mean_span": "0.17 eV, or 9% of the shifts' mean size"}, "clean_face's_top_atoms'_binding_energies_in_r²SCAN_eV": ["Rh bonded to 9 Rh, 0.0 Å deep: 306.79", "Rh bonded to 12 Rh, 2.2 Å deep: 307.41"], "structure": {"about": "In Å, with z along the outward normal. The atoms with lines are numbered, and the rest of the species and the slab's nearest atoms follow.", "cell_ang": [[10.714, 0.0, 0.0], [-5.357, 9.279, 0.0], [0.0, 0.0, 23.0]], "atoms": ["Ru1 0.00 0.00 0.00", "C2 -4.05 2.13 -0.83", "O3 -4.11 2.18 0.36", "C4 1.62 -1.15 -0.14", "C5 0.05 -0.66 2.11", "C6 -0.72 0.53 2.02", "C7 -2.15 0.58 2.48", "O8 2.42 -1.68 0.55", "Rh9 -4.01 3.69 -2.17", "Rh10 0.01 1.38 -2.21", "C 1.30 1.46 1.05", "C -0.05 1.66 1.44", "C -0.74 2.97 1.21", "H 1.76 2.25 0.46", "H 1.99 0.88 1.65", "H -0.22 3.55 0.44", "H -1.79 2.86 0.92", "H -0.71 3.56 2.13", "H -2.77 1.24 1.88", "H -2.16 0.94 3.51", "H -2.58 -0.41 2.47", "H -0.48 -1.57 2.35", "H 1.09 -0.65 2.40", "C -1.52 -1.34 -0.11", "O -2.20 -2.04 0.55", "Rh 1.38 -1.00 -2.10", "Rh -1.35 -1.00 -2.07", "Rh -5.38 1.33 -2.16", "Rh -2.66 1.34 -2.13", "Rh -5.34 5.95 -2.24", "Rh -1.29 3.67 -2.23", "Rh -2.65 5.96 -2.23", "Rh 1.35 3.65 -2.24", "Rh -1.33 2.10 -4.38", "Rh 1.36 2.10 -4.40", "Rh 0.02 -0.19 -4.38", "Rh 2.71 1.35 -2.23", "Rh -5.34 4.44 -4.39", "Rh -2.66 4.43 -4.39", "Rh -6.71 3.67 -2.24", "Rh -3.99 2.11 -4.38", "Rh -8.04 5.96 -2.23", "Rh -6.67 -0.98 -2.23", "Rh -4.02 -1.01 -2.24"]}, "run_times": ["the ground state of a slab in VASP, in PBEsol and then RPBE and then r²SCAN (87 atoms): 2,313 s on 16 vCPUs (Intel Xeon).", "a core hole of a slab in VASP, in PBEsol and then RPBE and then r²SCAN, 10 runs (87 atoms): 2,229 to 3,008 s each on 16 vCPUs (AMD EPYC, Intel Xeon)."]}